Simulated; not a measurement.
{"material": "amorphous SiO₂/largely crystalline HfO₂ with an oxide layer of 50% Dy and 50% Mg", "family": "dipole layers between amorphous silica and largely crystalline hafnia", "design": {"dopant": "Mg", "codopant": "Dy", "share": 50}, "added_cations_1e14_per_cm2": {"Dy": 3.63, "Mg": 3.63}, "method": "Learned potentials made this structure. NEP89 quenched the two films, and PET-MAD relaxed them, and then, with every mass set to 25 u, melted the middle of the stack at 5000 K, held it at 3200 K for 4.5 ps, cooled it to 1400 K in 9 ps and then to 100 K, and relaxed it. r²SCAN in our DFT code at 500 eV (PAW, Γ point, dipole correction) then relaxed it for up to 12 steps, towards 0.12 eV/Å. Atoms tagged 0 stayed where the potentials put them, and those tagged 2 moved as one body. The undoped stacks' and crystalline oxides' values were calculated beforehand in our DFT code, with the same PAW files. A threshold shift is the vacuum step of a blank, which is the same stack with a layer of HfO₂, less this stack's. The learned potential is poor for open 4f shells, so it melted Y in place of Dy, and only the DFT relaxation tells the two apart. There Dy is trivalent, with its 4f electrons held in the core, so their levels are left out of the gap.", "check_against_measurements": "This method missed its check: for six elements, differences between mean shifts were 0.32 V off, where 0.25 was allowed and predicting no change gives 0.44. That supports a large change's direction, and not its size. The other quantities are unchecked. Measured with Dy alone, in other stacks: about −0.25 V from a 1 nm cap, of which an unknown share reached the interface (Van Elshocht et al., Journal of Vacuum Science and Technology B 27, 209, 2009).", "limits": "There is no silicon channel, gate metal or fixed charge, and the layer was put at the interface by hand. The potentials have no explicit long-range electrostatics. PET-MAD's energies favour large dipoles more than r²SCAN's do, so it probably exaggerates differences between layers. The slab's free faces can set its gap. The melt's height is fixed by an assumed volume for each oxide, which the added thickness mostly repeats.", "note": "This is one small glass. Its step scatters from glass to glass by 0.6 to 1.2 V, depending on the layer, so only the mean of many is a prediction. A state's shares are as our DFT code divides it among the atoms, and another division would give other shares.", "caution": "Some of these results are doubtful; see the notes after them.", "zero_of_the_shifts": "The blank only adds HfO₂ to HfO₂, which should shift nothing, yet its vacuum step lies 0.26 ± 0.05 V from that of the stack with no layer, for an unknown cause. So the zero of these shifts is unsure by about that much, and those from the blank were mostly more negative than the measured ones.", "threshold_shift_of_all_cells_V": {"mean": -0.388, "standard_error": 0.078, "cells": 128, "mean_from_the_stack_with_no_layer": -0.124}, "r2SCAN": {"vacuum_step_hafnia_less_silica_eV": -1.889, "slab_gap_eV": 4.081, "highest_filled_state_shares": {"Si": 0.03, "O": 0.95, "Hf": 0.0, "Dy": 0.01, "Mg": 0.0}, "lowest_empty_state_shares": {"Si": 0.0, "O": 0.45, "Hf": 0.52, "Dy": 0.02, "Mg": 0.0}, "threshold_shift_V": 0.381, "largest_force_left_eV_per_angstrom": 0.114, "dopants": {"Dy": {"effective_coordination_number": 5.03, "oxygen_bond_angstrom": 2.254, "share_of_its_oxygens_on_Si": 0.41, "share_of_its_oxygens_on_Hf": 0.59}, "Mg": {"effective_coordination_number": 4.28, "oxygen_bond_angstrom": 2.009, "share_of_its_oxygens_on_Si": 0.6, "share_of_its_oxygens_on_Hf": 0.6}}, "Si_O_Si_bridges": 41, "oxygens_on_one_Si": 14, "O_O_bonds": 0}, "structure_from_the_learned_potentials": {"cell_angstrom": [10.5, 10.5, 29.0], "elements": "Si O O O O O O Si O Si O O Si O Si Si O O O O O O O Si O Si Si Si O Si O O Si O Si O O O Si Si O O O O O O Si Si O O O O O O Si Si O O O O O Si Si O O O O Si O Si O Si O Hf Hf O Hf Hf Hf O O Hf Hf O O Hf Hf O Hf O O O O O O O Hf O Hf Hf O O O Hf O O O O O O Hf O O Hf O O O Hf O O O Hf O O O Hf O Hf O O O O O O O Hf Hf O Hf Hf O O O O O O O Dy O Dy Mg Mg Dy O O Dy Mg O O O Mg O", "tags": "000101010101000101100110101010011100000101101001111000110010110010111110122221212221221211212122211112212211221111111222222112211121212112212111111111111111111111", "positions_angstrom": [[4.192, 7.309, 6.596], [10.113, 2.678, 7.272], [5.676, 0.878, 5.474], [5.055, 3.438, 11.059], [7.445, 2.252, 6.979], [3.263, 2.206, 13.111], [2.158, 2.069, 6.75], [3.858, 9.162, 11.28], [2.629, 6.923, 6.368], [10.076, 0.852, 15.701], [1.363, 6.406, 8.696], [2.788, 4.95, 10.544], [7.486, 5.762, 8.93], [6.693, 7.176, 8.817], [5.198, 10.013, 6.293], [9.166, 0.192, 9.86], [8.448, 8.192, 6.729], [7.612, 5.46, 10.526], [9.254, 6.237, 12.359], [10.499, 6.681, 6.329], [5.989, 3.708, 5.606], [4.072, 5.198, 12.734], [0.205, 4.87, 10.644], [3.377, 1.341, 7.546], [1.329, 5.834, 12.83], [1.363, 6.176, 7.069], [2.657, 0.832, 12.548], [5.959, 2.256, 6.356], [3.651, 8.221, 12.53], [1.162, 3.162, 7.432], [6.44, 9.789, 7.314], [7.347, 7.208, 15.332], [1.487, 4.919, 9.652], [0.25, 0.021, 9.455], [8.837, 1.728, 7.576], [5.156, 6.067, 6.236], [8.263, 9.516, 9.132], [6.666, 4.734, 7.976], [5.213, 7.354, 9.434], [7.68, 5.89, 12.109], [4.788, 8.552, 5.69], [3.101, 6.638, 14.672], [4.985, 6.051, 10.34], [4.737, 2.256, 7.456], [9.011, 0.126, 11.482], [1.644, 3.34, 8.988], [6.424, 5.077, 6.382], [8.577, 0.211, 13.048], [4.118, 0.229, 11.87], [8.587, 1.046, 16.448], [0.443, 10.064, 16.192], [8.926, 6.031, 8.247], [8.643, 1.626, 9.184], [3.774, 10.405, 6.962], [2.728, 5.493, 13.59], [7.014, 8.15, 14.028], [4.245, 7.67, 8.193], [7.83, 5.786, 5.881], [5.099, 8.691, 10.356], [1.404, 4.589, 6.745], [10.033, 3.882, 13.133], [10.47, 5.168, 12.224], [8.938, 6.659, 6.736], [8.978, 0.225, 6.964], [2.098, 10.351, 13.652], [2.813, 1.052, 9.043], [7.188, 4.655, 13.041], [1.773, 0.247, 9.988], [1.62, 1.127, 11.346], [4.292, 4.805, 11.13], [5.758, 9.097, 14.504], [8.029, 9.513, 7.522], [5.99, 9.848, 17.624], [9.608, 1.732, 23.1], [4.36, 9.566, 21.998], [0.862, 8.127, 23.523], [6.109, 1.731, 23.1], [1.007, 3.486, 17.781], [9.608, 6.982, 23.098], [4.481, 9.875, 19.838], [2.61, 8.449, 21.706], [7.858, 9.569, 22.002], [2.61, 6.979, 23.096], [5.749, 7.215, 17.919], [0.856, 5.686, 23.465], [0.859, 4.315, 21.997], [9.561, 5.556, 19.398], [7.854, 5.688, 23.472], [2.541, 0.942, 19.346], [2.77, 2.348, 17.596], [7.86, 2.881, 23.526], [7.867, 3.56, 15.516], [6.11, 3.201, 21.71], [0.388, 2.271, 16.001], [7.861, 8.13, 23.526], [4.359, 8.127, 23.524], [7.858, 4.318, 22.0], [9.717, 0.856, 14.062], [4.28, 8.628, 18.215], [6.12, 0.65, 19.281], [7.705, 9.824, 19.909], [2.61, 3.199, 21.705], [4.357, 2.878, 23.524], [3.601, 2.498, 15.085], [7.854, 0.439, 23.474], [9.597, 0.48, 21.515], [5.975, 1.976, 17.47], [4.39, 4.089, 16.148], [0.862, 2.877, 23.524], [2.605, 0.475, 21.514], [2.395, 6.082, 19.49], [8.139, 6.827, 18.846], [2.655, 7.781, 17.078], [4.478, 3.452, 18.126], [5.474, 2.631, 14.376], [3.856, 7.352, 19.634], [4.084, 0.591, 15.488], [0.86, 9.565, 21.998], [9.608, 8.453, 21.71], [6.105, 0.478, 21.514], [0.856, 0.436, 23.467], [4.359, 4.316, 21.997], [2.606, 5.724, 21.513], [7.83, 4.601, 19.984], [4.54, 4.679, 19.797], [6.11, 6.979, 23.099], [6.103, 5.728, 21.512], [6.277, 5.832, 19.348], [2.746, 4.848, 17.998], [0.684, 7.023, 18.899], [4.36, 0.436, 23.47], [9.469, 3.992, 18.1], [6.11, 8.452, 21.711], [4.4, 1.905, 19.538], [9.597, 5.728, 21.513], [7.853, 2.96, 17.442], [9.478, 0.343, 19.416], [9.609, 3.203, 21.71], [2.61, 1.73, 23.097], [1.0, 8.926, 17.85], [4.359, 5.685, 23.469], [0.92, 9.817, 19.803], [6.408, 4.487, 17.806], [0.898, 4.514, 19.828], [2.345, 4.166, 14.491], [7.99, 1.71, 19.114], [6.851, 7.197, 12.696], [6.191, 4.839, 15.069], [0.62, 1.722, 18.998], [7.614, 8.299, 17.387], [2.453, 5.86, 16.313], [8.257, 3.084, 13.59], [3.427, 8.917, 14.512], [2.491, 9.337, 10.376], [2.702, 10.076, 17.961], [6.208, 0.699, 15.453], [0.436, 3.888, 14.849], [7.339, 1.276, 13.197], [9.499, 9.297, 18.114], [0.722, 4.942, 16.439], [5.235, 2.082, 12.378], [8.192, 9.268, 13.702]]}, "structure_after_r2SCAN": {"cell_angstrom": [10.5, 10.5, 29.0], "elements": "Si O O O O O O Si O Si O O Si O Si Si O O O O O O O Si O Si Si Si O Si O O Si O Si O O O Si Si O O O O O O Si Si O O O O O O Si Si O O O O O Si Si O O O O Si O Si O Si O Hf Hf O Hf Hf Hf O O Hf Hf O O Hf Hf O Hf O O O O O O O Hf O Hf Hf O O O Hf O O O O O O Hf O O Hf O O O Hf O O O Hf O O O Hf O Hf O O O O O O O Hf Hf O Hf Hf O O O O O O O Dy O Dy Mg Mg Dy O O Dy Mg O O O Mg O", "tags": "000101010101000101100110101010011100000101101001111000110010110010111110122221212221221211212122211112212211221111111222222112211121212112212111111111111111111111", "positions_angstrom": [[4.192, 7.309, 6.596], [10.113, 2.678, 7.272], [5.676, 0.878, 5.474], [5.016, 3.491, 11.05], [7.445, 2.252, 6.979], [3.124, 2.253, 13.032], [2.158, 2.069, 6.75], [3.825, 9.189, 11.202], [2.629, 6.923, 6.368], [10.424, 0.834, 15.635], [1.363, 6.406, 8.696], [2.762, 4.974, 10.554], [7.486, 5.762, 8.93], [6.693, 7.176, 8.817], [5.198, 10.013, 6.293], [9.171, 0.19, 9.844], [8.448, 8.192, 6.729], [7.61, 5.386, 10.497], [9.247, 6.291, 12.294], [10.499, 6.681, 6.329], [5.989, 3.708, 5.606], [4.078, 5.35, 12.706], [0.185, 4.881, 10.605], [3.377, 1.341, 7.546], [1.311, 5.967, 12.754], [1.363, 6.176, 7.069], [2.552, 0.87, 12.461], [5.959, 2.256, 6.356], [3.615, 8.227, 12.435], [1.162, 3.162, 7.432], [6.44, 9.789, 7.314], [7.391, 7.081, 15.067], [1.479, 4.922, 9.634], [0.23, 0.005, 9.369], [8.837, 1.728, 7.576], [5.156, 6.067, 6.236], [8.263, 9.516, 9.132], [6.666, 4.734, 7.976], [5.213, 7.354, 9.434], [7.688, 5.886, 12.046], [4.788, 8.552, 5.69], [3.012, 6.795, 14.66], [4.976, 6.063, 10.32], [4.737, 2.256, 7.456], [9.07, 0.132, 11.474], [1.644, 3.34, 8.988], [6.424, 5.077, 6.382], [8.631, 0.177, 13.041], [4.041, 0.258, 11.829], [9.213, 1.09, 16.783], [0.762, 10.003, 16.028], [8.926, 6.031, 8.247], [8.643, 1.626, 9.184], [3.774, 10.405, 6.962], [2.716, 5.671, 13.519], [7.009, 8.107, 13.85], [4.245, 7.67, 8.193], [7.83, 5.786, 5.881], [5.09, 8.726, 10.316], [1.404, 4.589, 6.745], [10.075, 3.95, 13.09], [10.475, 5.241, 12.168], [8.938, 6.659, 6.736], [8.978, 0.225, 6.964], [1.982, 10.356, 13.519], [2.813, 1.052, 9.043], [7.24, 4.671, 13.025], [1.731, 0.246, 9.924], [1.532, 1.155, 11.254], [4.263, 4.862, 11.132], [5.769, 9.046, 14.358], [8.029, 9.513, 7.522], [6.108, 9.728, 17.351], [9.761, 1.653, 22.769], [4.513, 9.487, 21.668], [1.014, 8.048, 23.192], [6.262, 1.652, 22.77], [1.21, 3.405, 17.663], [9.761, 6.903, 22.768], [4.601, 9.712, 19.564], [2.763, 8.37, 21.376], [8.01, 9.49, 21.671], [2.762, 6.9, 22.765], [5.865, 7.06, 17.435], [1.008, 5.607, 23.135], [1.012, 4.236, 21.666], [9.674, 5.518, 19.104], [8.007, 5.609, 23.142], [2.728, 0.736, 18.98], [2.968, 2.215, 17.251], [8.013, 2.802, 23.195], [7.979, 3.34, 15.41], [6.262, 3.122, 21.38], [0.794, 2.24, 15.703], [8.013, 8.051, 23.196], [4.511, 8.048, 23.194], [8.01, 4.239, 21.669], [9.724, 0.8, 14.117], [4.482, 8.407, 18.03], [6.267, 0.525, 19.01], [7.873, 9.719, 19.542], [2.762, 3.12, 21.374], [4.51, 2.799, 23.194], [3.52, 2.533, 14.993], [8.007, 0.36, 23.144], [9.75, 0.4, 21.184], [6.142, 1.86, 17.239], [4.37, 4.173, 15.988], [1.014, 2.798, 23.193], [2.757, 0.396, 21.183], [2.534, 6.098, 19.179], [8.2, 6.741, 18.52], [2.776, 7.323, 17.392], [4.661, 3.306, 17.908], [5.427, 2.65, 14.279], [4.384, 7.005, 19.462], [4.096, 0.594, 15.207], [1.012, 9.486, 21.667], [9.76, 8.374, 21.38], [6.257, 0.399, 21.184], [1.008, 0.357, 23.137], [4.512, 4.237, 21.667], [2.758, 5.645, 21.182], [7.93, 4.507, 19.628], [4.845, 4.416, 19.55], [6.262, 6.9, 22.768], [6.256, 5.648, 21.182], [6.326, 5.807, 19.045], [2.935, 4.62, 17.965], [0.704, 6.986, 18.834], [4.512, 0.357, 23.139], [9.676, 3.879, 17.876], [6.263, 8.373, 21.38], [4.516, 1.724, 19.249], [9.749, 5.649, 21.183], [8.001, 2.95, 17.392], [9.578, 0.302, 18.938], [9.761, 3.124, 21.38], [2.762, 1.65, 22.767], [1.12, 8.731, 17.66], [4.511, 5.606, 23.138], [1.082, 9.719, 19.443], [6.508, 4.428, 17.461], [1.033, 4.504, 19.551], [2.384, 4.31, 14.388], [8.027, 1.669, 19.022], [6.839, 7.23, 12.482], [6.312, 4.771, 15.077], [0.858, 1.63, 18.777], [7.724, 8.2, 17.04], [2.774, 5.586, 16.175], [8.322, 3.067, 13.465], [3.412, 9.018, 14.361], [2.45, 9.345, 10.323], [2.927, 9.814, 17.604], [6.172, 0.702, 15.235], [0.49, 3.983, 14.789], [7.393, 1.241, 13.183], [9.64, 9.11, 17.776], [0.907, 4.947, 16.422], [5.12, 2.121, 12.318], [8.222, 9.226, 13.658]]}, "notes_on_the_results": {"known_limit": "Where our DFT code holds a lanthanide's 4f shell in the core, it uses pslibrary's PAW files with an added f projector. That projector was set by agreement with VASP, so a repeat in VASP isn't wholly independent. "}, "run_times": ["melt and quench of 2 cells with the learned potential PET-MAD, 64 runs (162 atoms): 2,444 to 7,464 s each on 4 vCPUs (AMD EPYC, Intel Xeon).", "r²SCAN relaxation in our DFT code, 128 runs (162 atoms): 111 to 1,557 s each on 16 vCPUs (AMD EPYC, Intel Xeon).", "HSE06 single point in our DFT code, 4 runs (162 atoms): 434 to 1,188 s each on 16 vCPUs (AMD EPYC, Intel Xeon)."]}